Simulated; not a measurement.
{"formula": "AgGeF6", "space_group": "P-1", "property": "magnetic ground state among collinear orders", "method": {"name": "r²SCAN", "program": "dft", "known_error": "On insulators without a U in our tests, it told rightly whether a magnet has a net moment or is an antiferromagnet in 124 of 135, missed measured ordered moments by 0.4 μB on average, and gave an order to 9 of 22 that really have none. Its competing phases and elements may have used one too. Put on one zero, their energies agreed within 0.13 meV per atom in nine of ten, but about one magnetic run in fifty ended in another state."}, "notes": ["The moments are spins alone, and a site's is that within a sphere whose radius is about 0.4 of its atom's shortest bond.", "A label such as F1 counts that element's sites, in the structure's order."], "caution": "Some of these results are doubtful; see the notes after them.", "structure": {"cell": {"a": 4.942, "b": 5.149, "c": 5.339, "alpha": 65.15, "beta": 89.24, "gamma": 60.14}, "sites": [["Ag", "1a", 0, 0, 0], ["Ge", "1f", 0.5, 0, 0.5], ["F", "2i", 0.1286, 0.1491, 0.2681], ["F", "2i", 0.2654, 0.1597, 0.7273], ["F", "2i", 0.4513, 0.398, 0.2927]], "relaxed_in": "r²SCAN", "starting_structure": "a calculated one, made by putting other elements into a structure from the Materials Project or the Crystallography Open Database and relaxing it with the learned potential PET-OMat"}, "values": {"magnetic_order": "antiferromagnetic", "kind_of_order_is_decided_in_this_method": true, "net_moment_μB_per_formula_unit": 0.0, "site_moments_μB": {"Ag": [0.62, -0.62], "F1": [0.08, -0.08], "F2": [0.07, -0.07]}, "list_of_orders": [{"order": "the ground state's order (spins opposed in none of the Ag–Ag pairs at 4.94 Å, all at 5.06 Å and all at 5.34 Å)", "energy_meV_per_magnetic_atom": -0.8}, {"order": "spins opposed in none of the Ag–Ag pairs at 4.94 Å, none at 5.06 Å and all at 5.34 Å", "energy_meV_per_magnetic_atom": -0.3}, {"order": "spins opposed in all of the Ag–Ag pairs at 4.94 Å, all at 5.06 Å and all at 5.34 Å", "energy_meV_per_magnetic_atom": 0.0}, {"order": "parallel spins", "energy_meV_per_magnetic_atom": 0}]}, "ground_state": {"method": "r²SCAN", "program": "dft", "energy_above_hull_meV_per_atom": 0}, "notes_on_the_results": {"notes": ["By their coarse meshes of k-points, the list's energies can be several meV off.", "The lowest orders that were compared lie within 1 meV per magnetic atom of each other, so in this method the crystal would order only below about 10 K, if at all, unless other pairs of spins couple more strongly.", "Spins are parallel out to 4.94 Å, and opposed in all of the Ag–Ag pairs at 5.06 Å and in all at 5.15 Å. The spins form alternating (011) layers, 4.1 Å apart.", "This is the lowest state found from nine collinear starts. The list's distances and energies, per Ag, are from rougher runs with fewer k-points, on the structure relaxed from parallel spins. With the two compared states relaxed and with the full k-points, this state lies 0.8 meV per Ag below parallel spins. The list leaves out further states, from 0.0 up.", "Without a U, the gap in r²SCAN of a compound with moments on an open d shell can be several times too narrow."]}}